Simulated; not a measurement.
{"formula": "HgAsP", "space_group": "P1", "property": "elastic stiffness", "method": {"name": "r²SCAN, from the stresses under strains of about 1% with the atoms relaxed, at 0 K", "program": "dft", "known_error": "In our tests of r²SCAN on semiconductors and insulators without moments, the bulk modulus was typically 6% from the measured one (167 crystals), and the shear modulus 4%, mostly too high (57). The strained cells have tetrahedra with Blöchl's correction."}, "notes": ["The constants are the independent ones, in Voigt's notation, with x along a and y in the plane of a and b.", "The first three moduli are a polycrystal's, as Hill's means of Reuss's and Voigt's bounds, and they give the sound speeds and the Debye temperature. The hydrostatic bulk modulus is a single crystal's, in the limit of zero pressure. The minimum conductivity is Cahill's estimate of what vibrations alone would carry in the same solid fully disordered, at high temperature, and isn't the crystal's.", "An elastically stable crystal can still have unstable vibrations.", "The values leave out spin–orbit coupling."], "caution": "Some of these results are doubtful; see the notes after them.", "values": {"bulk_modulus_GPa": 32.2, "shear_modulus_GPa": 16.0, "young_modulus_GPa": 41.1, "poisson_ratio": 0.29, "elastically_stable": true, "elastic_constants_GPa": {"C11": 48.6, "C12": 22.7, "C13": 25.5, "C22": 53.7, "C23": 19.9, "C33": 59.5, "C44": 15.5, "C55": 22.5, "C66": 24.3, "C14": 1.0, "C15": -4.7, "C16": 1.0, "C24": -5.0, "C25": -1.4, "C26": -8.9, "C34": -7.6, "C35": -11.8, "C36": 7.2, "C45": 10.0, "C46": -1.3, "C56": -1.0}, "density_g_per_cm3": 7.06, "hydrostatic_bulk_modulus_GPa": 31.4, "bulk_modulus_bounds_GPa": [31.4, 33.1], "shear_modulus_bounds_GPa": [13.2, 18.7], "universal_anisotropy_index": 2.1, "bulk_over_shear_modulus": 2.02, "young_moduli_along_x_y_z_GPa": [30.7, 34.0, 37.2], "linear_compressibilities_along_x_y_z_per_TPa": [10.6, 11.0, 10.2], "longitudinal_sound_speed_km_per_s": 2.75, "transverse_sound_speed_km_per_s": 1.5, "mean_sound_speed_km_per_s": 1.68, "debye_temperature_K": 173, "minimum_lattice_thermal_conductivity_W_per_m_K": 0.38}, "structure": {"cell": {"a": 4.883, "b": 5.065, "c": 6.478, "alpha": 73.37, "beta": 75.66, "gamma": 72.63}, "sites": [["Hg", "1a", 0, 0, 0], ["Hg", "1a", 0.4805, 0.4806, 0.0068], ["As", "1a", 0.6725, 0.7493, 0.3353], ["As", "1a", 0.6965, 0.9889, 0.6137], ["P", "1a", 0.0011, 0.3004, 0.4091], ["P", "1a", 0.2326, 0.3051, 0.6615]], "relaxed_in": "r²SCAN", "starting_structure": "a calculated one from the Alexandria database"}, "ground_state": {"method": "r²SCAN", "program": "dft", "energy_above_hull_meV_per_atom": 83, "magnetic_order": "none"}, "notes_on_the_results": {"notes": ["The crystal is so anisotropic that its polycrystal's shear modulus, and what follows from that, is only a rough guide.", "The remaining notes are on the crystal's structure and ground state.", "In r²SCAN, a gap as narrow as this crystal's is often half the real one, or less."]}, "run_times": {"this_property": ["r²SCAN relaxation in a fixed cell for the elastic constants, 12 runs (6 atoms, 2,156 k-points): from 60 s (7 steps) to 4.5 min (8 steps) on 16 vCPUs, summing to 30 min."]}}